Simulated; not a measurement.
{"property": "capture of carriers at a defect's level", "host": "zinc-blende InP", "formula": "InP", "space_group": "F-43m", "defect": "Bi on a site of In", "symbol": "Bi_In", "level": "(+1/0)", "series": ["Capture at the levels of Bi_In in zinc-blende InP", "Capture at the (+1/0) level of Bi_In in zinc-blende InP, alone and with a neighbouring defect", "Capture at the (+1/0) level of defects on a site of In in zinc-blende InP", "Capture at the (+1/0) level of Bi on a cation's site, in several hosts"], "method": "Every value is calculated by DFT, and not measured, in our plane-wave PAW DFT code. Each is under its method's name: the screened hybrid HSE06; DD-r²SCAN, which is r²SCAN with a share of 1/ε∞ = 0.103 of unscreened exact exchange; the middle-range hybrid HISS; or plain r²SCAN, whose gap is too narrow. The cell has 216 sites, on r²SCAN's lattice, with one mean-value k-point and smooth cutoffs centred on 300 eV (HSE06 and HISS) and 360 eV (DD-r²SCAN and r²SCAN). Each charge's start came from a search of many sites, shapes and spins in r²SCAN and HSE06. HSE06 relaxed those starts. To find two states that a downhill path joins, one charge's structure is then given the other charge and relaxed. Each method relaxed both states at those spins, and followed each along the line through the minima, with closed shells kept unpolarised. Lower electronic states were searched for at both minima's structures, and not at the other points. The points take a looser SCF tolerance than the default, which moved a test's energy by under 0.2 meV. Where the carrier leaves its orbital on the defect, the difference of the two curves is extended as a straight line. Levels have Kumagai and Oba's correction (Phys. Rev. B 89, 195205), and count from that method's own band edges. The ions beyond the cell are added, as a second vibration that a point charge displaces, to the relaxation energies, Huang–Rhys factors, light, barriers and cross-sections. Cross-sections follow Alkauskas, Yan and Van de Walle (Phys. Rev. B 90, 075202), on each method's anharmonic curves. All take HSE06's electron–phonon coupling with the bands within 26 meV of the edge, uncorrected for the cell's charge, and a point charge's Sommerfeld factor at HSE06's harmonic mean mass. That analysis is by our own code. There is no spin–orbit coupling, dispersion term, vibrational entropy or narrowing of the gap by vibrations.", "lab_check": {"result": "This kind missed most of the marks that were set before it was compared with measurements. Only its levels passed. The figures are HSE06's, mostly for Si, Ge and GaN, and no gate oxide or silicon nitride was checked.", "levels": "Passed in HSE06 and DD-r²SCAN, and missed in the other two. 55 of 57 were found, and missed by 0.13 eV on average (10% of the gap), and by up to 0.67. DD-r²SCAN's missed by 0.13, HISS's by 0.18 and r²SCAN's by 0.28. Differences within a host missed by 0.14 eV, which is 90% of their mean size, though those over 0.2 eV had the right sign in 93% of pairs. The only three in oxides (Ga₂O₃ and ZnO) were all about 0.4 eV too shallow (34 to 71% of their depth). HSE06's gaps of GaN and AlN are 8% too narrow, and the other hybrids' 5 to 16% too wide. Oxides' gaps may be further off.", "relaxation_energies": "Missed. 20 were too large by 0.17 eV on average (53% of the measured mean), as an offset and not a factor, and the other hybrids' were larger still. In GaN about 0.07 eV of that comes from how the measured ones are defined. Changes within a host were good to 28%, and those over 0.1 eV had the right sign in 96% of pairs. Ten phonon energies were 37% too low, largely as they leave out the ions beyond the cell.", "light": "Missed. All 16 energies were too low, by 0.45 eV on average (17%; DD-r²SCAN's missed by 12% and HISS's by 11%) and by up to 1.3 in ZnO, though changes over 0.2 eV within a host all had the right sign. Ten widths in GaN were within 11% on average, but their order was unreliable.", "cross_sections": "Missed badly. 30 of 44 got a value. The 16 that release under three times their relaxation energy were off by a median factor of 10, and by up to 10⁵. The other 14 were off by a median factor of about 6,000, and by up to 10¹⁰ or more, nearly all too low, as were all 7 at attractive centres.", "barriers": "Missed. The cross-sections' own had a value for only 11, which missed by 0.02 eV on average, or as much as their size. Of the 16 classical barriers on the curves, 8 were under 0.1 eV, and the rest were 0.12 to 2.3 eV. So a high barrier or a small cross-section here doesn't show that the real capture is slow."}, "known_error": "A random sample, of 69 levels of 25 defects, was repeated in HSE06 in a cell about twice as large, at one k-point. In gaps over 2 eV the levels moved by 0.3% of the gap on average, the relaxation energies by 1.5% of their mean and the barriers by 5% of theirs. In narrower gaps those were 1.3%, 7% and 27%, the last mostly in a few cases. Cross-sections typically moved under twofold, but at worst by over 10⁵ (in Ge). By the later, fuller set of those repeats, about one in nine distances between the minima, and one in seven Huang–Rhys factors, moved by 10% or more. Searching 26 crossings in all coordinates changed their barriers by about 20% of their mean, and lowered 5 by over 0.1 eV. In a small cell, VASP's HSE06 repeated 172 sums of the two relaxation energies to 0.3% of their mean in the wider gaps, and to 0.5% in the narrower. In one more it ended in another electronic state, and was 55% higher. A barrier that rests on an extended curve is rough. Searching 47 defects again, with three times the random moves, found a state that was over 0.1 eV lower at 5 of their 154 stable charges (3%), all in oxides.", "definitions": "Q is the mass-weighted distance along the straight line from the higher charge's minimum (x = 0) to the lower's (x = 1). A charge's relaxation energy is its energy at the other's structure above its own minimum. Its phonon energy is from the cell's curvature along Q about that minimum, and its Huang–Rhys factor counts the phonons in its relaxation. A barrier on the curves is the least classical energy at which the two states meet, with the carrier at its band's edge. Tunnelling or a crossing off the line can make a real activation energy far lower, and a repulsive centre's field adds to it. Marcus's is (released − λ)²/4λ, for the mean relaxation energy λ, where the two are within twofold. A capture is inverted if it releases more than the final charge's relaxation energy. Light's energies are vertical ones, between the level and that band's edge. They're given where they lie in the gap and both charges keep the carrier on the defect, and don't show that it glows. A width is at half height, for a Gaussian. It takes one vibration along the line for all those in the cell, and so is narrower than they would give wherever soft and stiff ones both take part. A cross-section is for direct capture by many phonons alone, into one final structure, and is the coefficient over √(3kT/m), with the density-of-states mass. It leaves out capture through excited or hydrogen-like states, other vibrations, Auger capture and light, so a real one can be far larger. The carrier is taken to be in its band, though many oxides trap holes by themselves. A host's atom between the sites, with an empty site beside it, has sometimes just swung aside by about 1 Å, with its bonds whole. A small v is a vacancy.", "notes_with_values_in_HSE06_unless_they_name_another_method": ["Some of these results are doubtful; see the notes after them."], "band_gap_eV": {"HSE06": 1.35, "DD-r²SCAN": 1.48, "HISS": 1.73, "r²SCAN": 1.03}, "level_above_valence_band_eV": {"HSE06": 0.75, "DD-r²SCAN": 0.77, "HISS": 0.95, "r²SCAN": 0.51}, "distance_between_the_minima_u½Å": {"HSE06": 1.46, "DD-r²SCAN": 1.46, "HISS": 1.46, "r²SCAN": 1.43}, "longest_move_of_an_atom_Å": {"HSE06": 0.06, "DD-r²SCAN": 0.06, "HISS": 0.06, "r²SCAN": 0.06}, "part_of_each_relaxation_energy_from_ions_beyond_the_cell_eV": 0.03, "states": [{"charge": 1, "net_spin_μB": 1, "structure_in_HSE06": "One Bi lies on a 4-fold site of In, with 4 P at 2.69 to 2.70 Å.", "relaxation_energy_eV": {"HSE06": 0.15, "DD-r²SCAN": 0.15, "HISS": 0.16, "r²SCAN": 0.14}, "phonon_energy_meV": {"HSE06": 22, "DD-r²SCAN": 22, "HISS": 23, "r²SCAN": 21}, "Huang_Rhys_factor": {"HSE06": 6.2, "DD-r²SCAN": 6.2, "HISS": 6.5, "r²SCAN": 5.8}}, {"charge": 0, "net_spin_μB": 0, "structure_in_HSE06": "One Bi lies on a 4-fold site of In, with 4 P at 2.74 to 2.75 Å.", "relaxation_energy_eV": {"HSE06": 0.16, "DD-r²SCAN": 0.16, "HISS": 0.17, "r²SCAN": 0.14}, "phonon_energy_meV": {"HSE06": 22, "DD-r²SCAN": 22, "HISS": 24, "r²SCAN": 22}, "Huang_Rhys_factor": {"HSE06": 6.4, "DD-r²SCAN": 6.4, "HISS": 6.7, "r²SCAN": 6.0}}], "electron_capture": {"reaction": "Bi_In(+1) + e⁻ → Bi_In(0)", "centre": "attractive", "energy_released_eV": {"HSE06": 0.6, "DD-r²SCAN": 0.71, "HISS": 0.78, "r²SCAN": 0.52}, "barrier_on_the_curves_eV": {"HSE06": 0.3, "DD-r²SCAN": 0.46, "HISS": 0.49, "r²SCAN": 0.24}, "Marcus's_barrier_eV": {"HSE06": 0.33, "DD-r²SCAN": 0.52, "HISS": 0.56, "r²SCAN": 0.27}, "emitted_light_eV": {"HSE06": 0.45, "DD-r²SCAN": 0.56, "HISS": 0.61, "r²SCAN": 0.38}, "its_width_at_0_K_eV": {"HSE06": 0.15, "DD-r²SCAN": 0.15, "HISS": 0.16, "r²SCAN": 0.14}, "absorbed_light_that_frees_the_carrier_eV": {"HSE06": 0.75, "DD-r²SCAN": 0.86, "HISS": 0.94, "r²SCAN": 0.66}, "doubts_on_the_cross_section": "In HSE06 the capture releases over three times its relaxation energy, where one vibration gives far too little, and other routes usually take over. An attractive centre often captures much faster through its hydrogen-like states.", "direct_multiphonon_cross_section_at_300_K_cm²": {"HSE06": 6e-17, "DD-r²SCAN": 1.3e-18, "HISS": 5.2e-19, "r²SCAN": 2.6e-16}, "its_range_among_the_hybrids_in_decades": 2.1, "in_HSE06": {"coupling_eV_per_u½Å": 0.043, "coupling_taken_at": "Bi_In(0)", "Sommerfeld_factor_at_300_K": 3.8, "coefficient_at_300_K_cm³_per_s": 2.5e-09, "cross_section_cm²": {"150 K": 5.3e-18, "450 K": 3e-16}, "its_activation_energy_near_300_K_eV": 0.11}}, "hole_capture": {"reaction": "Bi_In(0) + h⁺ → Bi_In(+1)", "centre": "neutral", "energy_released_eV": {"HSE06": 0.75, "DD-r²SCAN": 0.77, "HISS": 0.95, "r²SCAN": 0.51}, "barrier_on_the_curves_eV": {"HSE06": 0.73, "DD-r²SCAN": 0.81, "HISS": 1.25, "r²SCAN": 0.29}, "Marcus's_barrier_eV": {"HSE06": 0.57, "DD-r²SCAN": 0.63, "HISS": 0.93, "r²SCAN": 0.24}, "emitted_light_eV": {"HSE06": 0.6, "DD-r²SCAN": 0.62, "HISS": 0.79, "r²SCAN": 0.37}, "its_width_at_0_K_eV": {"HSE06": 0.14, "DD-r²SCAN": 0.14, "HISS": 0.15, "r²SCAN": 0.14}, "absorbed_light_that_frees_the_carrier_eV": {"HSE06": 0.9, "DD-r²SCAN": 0.92, "HISS": 1.12, "r²SCAN": 0.65}, "doubts_on_the_cross_section": "In HSE06 the capture releases over three times its relaxation energy, where one vibration gives far too little, and other routes usually take over. The coupling along the line is very weak, as it is where symmetry forbids it, so other vibrations, or a band just past the edge, may carry the capture.", "direct_multiphonon_cross_section_at_300_K_cm²": {"HSE06": "under 1e-24", "DD-r²SCAN": "under 1e-24", "HISS": "under 1e-24", "r²SCAN": 1.2e-21}, "in_HSE06": {"coupling_eV_per_u½Å": 0.0001, "coupling_taken_at": "Bi_In(+1)", "Sommerfeld_factor_at_300_K": 1.0}}, "agreement_between_methods": {"the_level_lies": {"in the gap's upper half": "HSE06, DD-r²SCAN and HISS", "in the gap's lower half": "r²SCAN"}, "the_lower_barrier_on_the_curves_is": {"the electron's": "HSE06, DD-r²SCAN, HISS and r²SCAN"}, "the_electron's_capture_is": {"inverted": "HSE06, DD-r²SCAN, HISS and r²SCAN"}, "the_hole's_capture_is": {"inverted": "HSE06, DD-r²SCAN, HISS and r²SCAN"}, "range_of_λ_among_the_hybrids_as_percent_of_its_mean": 9}, "atoms_in_HSE06": {"orbital_that_takes_the_carrier": "By Löwdin's projections at x = 0.5 and one k-point, which can make like atoms differ, it has 16% on P4 (mostly p), 16% on P3 (mostly p), 16% on P2 (mostly p), 15% on P1 (mostly p) and 12% on Bi1 (mostly s), and 5% on the half of the atoms that is furthest from the defect.", "bonds_and_near_distances_that_change_most_Å_from_+1_to_0": ["P3–Bi1 2.696 → 2.754", "P4–Bi1 2.696 → 2.754", "P2–Bi1 2.695 → 2.752", "P1–Bi1 2.693 → 2.745", "In1–P3 2.578 → 2.540", "In2–P3 2.578 → 2.540"], "columns": "atom | place at x = 0, in Å from the defect's middle | move to x = 1, in Å | moments at x = 0 and 1, in μB | Bader charges likewise", "nearest_atoms": ["Bi1 | 0.00 0.00 0.00 | 0.01 -0.01 0.01 | 0.04 0.00 | 0.85 0.91", "P1 | -1.56 1.55 -1.55 | -0.02 0.02 -0.02 | 0.17 0.00 | -0.89 -0.97", "P2 | -1.56 -1.55 1.55 | -0.04 -0.03 0.03 | 0.17 0.00 | -0.89 -0.97", "P3 | 1.55 -1.56 -1.56 | 0.03 -0.03 -0.04 | 0.17 0.00 | -0.89 -0.97", "P4 | 1.55 1.56 1.56 | 0.03 0.04 0.03 | 0.17 0.00 | -0.89 -0.97", "In1 | 2.99 0.03 -3.00 | 0.00 -0.03 0.00 | 0.01 0.00 | 0.98 0.98", "In2 | -0.03 -3.00 -3.00 | 0.03 0.00 0.00 | 0.01 0.00 | 0.98 0.98"]}, "curves_in_HSE06": {"columns": "x | Q in u½Å | the cell's energy in eV above its own minimum, of Bi_In(+1) | of Bi_In(0). Brackets mark a point that the curve leaves out, as one charge's electrons are changing their state there or before it, and a dash one that wasn't obtained.", "points": ["-4.54 | -6.65 | 2.574 | (3.584)", "-3.34 | -4.89 | 1.402 | (2.340)", "-2.20 | -3.22 | 0.604 | 1.308", "-1.07 | -1.57 | 0.141 | 0.552", "0.00 | 0.00 | 0.000 | 0.129", "0.25 | 0.37 | 0.008 | 0.073", "0.50 | 0.73 | 0.030 | 0.032", "0.75 | 1.10 | 0.068 | 0.008", "1.00 | 1.46 | 0.121 | 0.000", "2.04 | 2.99 | 0.501 | 0.140", "3.15 | 4.62 | 1.192 | 0.600", "4.29 | 6.29 | 2.198 | 1.400", "5.49 | 8.04 | (3.477) | 2.600"]}, "host_crystal": {"primitive_cell_Å": ["2.9534 -2.9534 0.0000", "-2.9534 0.0000 -2.9533", "2.9534 2.9534 0.0000"], "supercell_matrix": [[-3, -6, -3], [-3, 0, 3], [-3, 0, -3]], "nearest_image_Å": 17.7, "means_over_directions_in_r²SCAN": {"optical_permittivity": 9.74, "static_permittivity": 12.7, "mean_longitudinal_optical_phonon_meV": 42}, "masses_of_one_band_and_valley_in_HSE06": {"electron": {"density_of_states": 0.081, "harmonic_mean": 0.081}, "hole": {"density_of_states": 0.68, "harmonic_mean": 0.17}}}, "notes_on_the_results": {"notes_with_values_in_HSE06_unless_they_name_another_method": ["In this host bonds that should be equal can come out slightly unequal. "]}, "run_times": ["HSE06 relaxation and search for lower electronic states in our DFT code, 3 runs (216 atoms): 28 to 30 s each on one H100.", "HSE06 in our DFT code: both charges' relaxations, the points of both curves, and the searches for lower electronic states (216 atoms): 263 s on one H100.", "HSE06 relaxation of the perfect supercell, and band edges in the primitive cell, in our DFT code (216 atoms): 16 s on one H200.", "HSE06 electron–phonon couplings with the band edges in our DFT code (216 atoms): 200 s on one H100.", "DD-r²SCAN in our DFT code: both charges' relaxations, the points of both curves, and the searches for lower electronic states (216 atoms): 356 s on one H100.", "DD-r²SCAN relaxation of the perfect supercell, and band edges in the primitive cell, in our DFT code (216 atoms): 21 s on one H200.", "HISS in our DFT code: both charges' relaxations, the points of both curves, and the searches for lower electronic states (216 atoms): 335 s on one H100.", "HISS relaxation of the perfect supercell, and band edges in the primitive cell, in our DFT code (216 atoms): 27 s on one H200.", "r²SCAN in our DFT code: both charges' relaxations, the points of both curves, and the searches for lower electronic states (216 atoms): 1,959 s on 32 vCPUs (AMD EPYC 9755).", "r²SCAN relaxation of the perfect supercell, and band edges in the primitive cell, in our DFT code (216 atoms): 27 s on 32 vCPUs (AMD EPYC)."]}